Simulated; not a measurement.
{"compound": "Fe(C16H28P)2", "formula": "C32H56FeP2", "g_per_mol": 558.6, "ligands_with_charges_guessed_from_their_bond_lengths": {"C16H28P": "CCCc1[p-]c(CCC)c(CCC)c1CCC, bound by 4 C and 1 P"}, "crystal": "The start is a measured structure (at 223 K, Xavier Sava et al., 2002, doi:10.1039/b204075c; COD 7050917). Some of its sites were disordered, and only one of each was kept. As it's used here, it's in P2_1/c and is made of molecules, with 4 C32H56FeP2 in a primitive cell.", "method": "Plane-wave PAW DFT in VASP 6.6.1, at 520 eV, without spin–orbit coupling. rev-vdW-DF2 relaxed the crystal, with its cell and in its starting symmetry unless a mode at Γ proved clearly unstable, and the free molecule. r²SCAN-D4, r²SCAN+rVV10 and, in all but the dearest crystals, PBE0-D4 are single points on those structures. The compound is taken to stay this crystal and to evaporate whole: melting, other crystal forms, the loss of a ligand and decomposition weren't calculated, so a value doesn't show that it can be sublimed. Each molecule is in a cube that keeps it over 9 Å from its images, with a dipole correction. The crystal's k-mesh is 2×1×1 for its energies, in a primitive cell of 9.7×17.4×18.5 Å, and repeats over at least 10.5 Å for its relaxation. PBE0's exact exchange is cut off at 7 Å in both phases. No larger or smaller molecule was tried in the vapour. Its vibrations weren't calculated, so it has no vapour pressure, and the crystal's stability is untested.", "known_errors": ["In a check against measurements, rev-vdW-DF2 met our marks for enthalpies and temperatures, but missed our mark for changes between like compounds. They're mostly halides, carbonyls, cyclopentadienyls and β-diketonates, with no amide or alkoxide. Some vibrations, single points and gases' shapes were redone after its first scores.", "On 69 measured crystals the enthalpy's mean error was 13% in rev-vdW-DF2, 13% in r²SCAN-D4, 19% in r²SCAN+rVV10 and 11% in PBE0-D4, with biases of +8%, +3%, +17% and +3%. Part of that is the measurements', as two of one compound differ by 13% on average, in the 39 that have several. In rev-vdW-DF2 the change between 92 like pairs was off by 14 kJ/mol (81% of its mean size), with the right sign in 40 of the 53 changes of 10 kJ/mol or more.", "On 29, the kelvins at which a measured pressure is reached were off by 8%, 12%, 8% and 12%, in that order of methods, and the pressures by a mean 1.0, 1.6, 1.0 and 1.7 powers of ten. For the 16 metal-organics, hypothetical packings included, log10 of the calculated pressure over the measured one averaged +1.2, +1.9, +0.1 and +2.4, and 9 M(acac)3's entropies of sublimation were 12 to 20% too high, which r²SCAN+rVV10's high enthalpies offset.", "Hypothetical packings were off by 24% in 25 enthalpies and 15% in 6 temperatures, in rev-vdW-DF2. The worst temperature, ZrBr4's, was off by -44%.", "A second DFT program, our DFT code, repeated 44 early crystals' static energies on the same structures. It differed by a mean 1.5% in r²SCAN+rVV10, but was always lower in rev-vdW-DF2: by 4 to 7% for compounds with carbon, and by up to 18% for halides.", "In small crystals, 680 eV (six tested) or finer grids (five) moved the static energies by 0.6% at most. Another 3 Å on the least vacuum and the mesh's least repeat (eleven) moved them by up to 0.3%, or 2% in SbI3. A larger cell for the vibrations moved six crystals' entropies by up to 1.6%, and their lowest optical modes by up to 7%, but in 39 whose first cell had forces of over 0.04 eV/Å it moved the entropy by up to 6%, and in 17 of those a low mode by 10 to 58%. ", "For a random 30 early molecules of over 35 atoms, a longer search of the gas's shapes, from another seed, gained at most 0.6 kJ/mol (0.3% of the static energy). "], "spin": {"net_unpaired_electrons": "0", "about": "No other spin of the crystal's own molecule was calculated."}, "sublimation": [{"change": "Fe(C16H28P)2, crystal → Fe(C16H28P)2, gas", "static_energy_kJ_per_mol": {"rev-vdW-DF2": 181.8, "r²SCAN-D4": 154.3, "r²SCAN+rVV10": 184.7, "PBE0-D4": 146.5, "range": "38.2 kJ/mol, 23% of their mean size"}, "enthalpy_at_298_K_kJ_per_mol_guessed_as_2RT_less": {"rev-vdW-DF2": 176.8, "r²SCAN-D4": 149.3, "r²SCAN+rVV10": 179.7, "PBE0-D4": 141.5, "range": "38.2 kJ/mol, 24% of their mean size"}}], "parts_of_the_first_static_energy_kJ_per_mol": {"parting_the_rigid_molecules_in_rev-vdW-DF2": 193.1, "their_relaxing_in_the_gas_in_rev-vdW-DF2": -11.3, "the_D4_term_of_r²SCAN-D4": 116.1, "the_D4_term_of_PBE0-D4": 185.4}, "in_rev-vdW-DF2": {"mean_bonds_Å": {"measured": {"Fe–P": 2.297, "Fe–C": 2.082}, "relaxed_crystal": {"Fe–P": 2.297, "Fe–C": 2.07}, "gas": {"Fe–P": 2.293, "Fe–C": 2.068}}, "crystal": {"density_g_per_cm3": 1.191, "short_contacts_between_molecules_Å": {"H···H": 2.11, "C···H": 2.79, "P···H": 3.02}, "space_group": "P2_1/c", "hall_symbol": "-P 2ybc", "cell_Å_and_degrees": [18.529, 17.421, 9.662, 90.0, 92.47, 90.0], "fractional_sites": "Fe 0.0000 0.5000 0.0000; Fe 0.5000 0.0000 0.0000; P 0.9704 0.3960 0.8634; P 0.4714 0.0781 0.8135; C 0.2235 0.3541 0.6948; C 0.7875 0.2745 0.1626; C 0.2494 0.3726 0.2831; C 0.0293 0.3172 0.4970; C 0.1628 0.3465 0.7956; C 0.8557 0.2934 0.0863; C 0.1792 0.3572 0.1991; C 0.0002 0.3242 0.3474; C 0.1214 0.4221 0.8133; C 0.8723 0.3802 0.0871; C 0.1467 0.4311 0.1361; C 0.0055 0.4068 0.2901; C 0.0627 0.4147 0.9151; C 0.9472 0.3969 0.0411; C 0.0744 0.4185 0.0625; C 0.0083 0.4085 0.1345; C 0.3550 0.2959 0.0112; C 0.6685 0.0182 0.5037; C 0.6219 0.2361 0.3466; C 0.8050 0.0659 0.0153; C 0.4159 0.2447 0.9637; C 0.6235 0.0562 0.6133; C 0.5929 0.2139 0.2023; C 0.7291 0.0874 0.9598; C 0.4199 0.1667 0.0390; C 0.5959 0.9987 0.7202; C 0.5678 0.1299 0.1969; C 0.6702 0.0336 0.0116; C 0.4790 0.1175 0.9843; C 0.5603 0.0394 0.8363; C 0.5475 0.1025 0.0531; C 0.5945 0.0579 0.9680; H 0.2021 0.3672 0.5891; H 0.2557 0.3011 0.6896; H 0.2607 0.4010 0.7267; H 0.7926 0.2938 0.2713; H 0.7768 0.2123 0.1634; H 0.7397 0.3032 0.1143; H 0.2895 0.4019 0.2207; H 0.2740 0.3190 0.3231; H 0.2392 0.4097 0.3724; H 0.0867 0.3343 0.5057; H 0.0253 0.2576 0.5345; H 0.9993 0.3544 0.5670; H 0.1852 0.3275 0.8978; H 0.1243 0.3016 0.7600; H 0.8506 0.2734 0.9777; H 0.9021 0.2620 0.1342; H 0.1398 0.3303 0.2665; H 0.1882 0.3152 0.1159; H 0.9435 0.3046 0.3394; H 0.0301 0.2847 0.2811; H 0.1602 0.4675 0.8463; H 0.0980 0.4402 0.7113; H 0.8313 0.4097 0.0194; H 0.8658 0.4027 0.1929; H 0.1412 0.4739 0.2193; H 0.1849 0.4561 0.0641; H 0.9596 0.4410 0.3252; H 0.0545 0.4347 0.3358; H 0.3022 0.2669 0.9980; H 0.3520 0.3498 0.9517; H 0.3632 0.3111 0.1214; H 0.7139 0.9857 0.5527; H 0.6914 0.0611 0.4340; H 0.6358 0.9778 0.4392; H 0.5828 0.2214 0.4251; H 0.6322 0.2981 0.3543; H 0.6728 0.2055 0.3740; H 0.8089 0.0678 0.1296; H 0.8460 0.1058 0.9775; H 0.8199 0.0074 0.9831; H 0.4682 0.2747 0.9791; H 0.4092 0.2337 0.8511; H 0.5766 0.0862 0.5636; H 0.6556 0.1011 0.6683; H 0.6348 0.2229 0.1263; H 0.5473 0.2519 0.1706; H 0.7274 0.0869 0.8454; H 0.7169 0.1469 0.9902; H 0.4278 0.1760 0.1519; H 0.3670 0.1380 0.0232; H 0.5576 0.9588 0.6664; H 0.6415 0.9631 0.7610; H 0.6108 0.0930 0.2430; H 0.5214 0.1235 0.2642; H 0.6803 0.9751 0.9734; H 0.6754 0.0298 0.1257"}, "gas": {"Fe(C16H28P)2": {"search": "The learned potential OrbMol-v2 relaxed 40 shaken starts, with any groups turned, and no other isomer tried. DFT relaxed the shape that it has in the crystal's start, and the potential's lowest. They ended within 0.3 kJ/mol. One ring was then turned halfway to its next atom and it was relaxed again, which lowered it by 1.0 kJ/mol.", "ligand_atoms_at_bonding_distance": "Fe has 8 C and 2 P", "dipole_D": 0.17, "structure_Å": "Fe -0.004 0.013 0.001; P -1.521 -0.173 -1.709; P 1.434 0.469 1.728; C -2.225 4.555 -2.835; C -0.117 -4.648 -3.437; C 2.722 -4.226 2.857; C -0.480 4.657 3.438; C 3.335 3.820 -2.715; C 4.597 -1.538 -3.062; C -2.934 -4.125 2.692; C -4.769 1.065 3.034; C -1.678 3.130 -2.872; C -0.038 -3.128 -3.313; C 1.833 -2.986 2.913; C -0.172 3.169 3.284; C 2.152 2.857 -2.790; C 3.238 -0.841 -3.041; C -2.166 -2.809 2.802; C -3.252 0.889 3.035; C -1.145 2.675 -1.503; C -0.084 -2.661 -1.849; C 1.568 -2.396 1.518; C -0.424 2.668 1.852; C 1.938 2.104 -1.466; C 2.553 -0.956 -1.668; C -1.576 -2.372 1.451; C -2.713 0.536 1.639; C -0.527 1.304 -1.550; C -0.034 -1.164 -1.713; C 0.716 -1.158 1.561; C -0.204 1.186 1.713; C 0.879 1.035 -1.548; C 1.164 -0.379 -1.640; C -0.718 -1.140 1.540; C -1.243 0.204 1.629; H -3.041 4.647 -2.100; H -2.621 4.862 -3.815; H -1.440 5.274 -2.550; H 0.724 -5.133 -2.914; H -0.089 -4.971 -4.488; H -1.050 -5.033 -2.993; H 3.699 -3.991 2.403; H 2.909 -4.636 3.860; H 2.257 -5.020 2.250; H -1.538 4.868 3.213; H -0.277 5.009 4.460; H 0.132 5.261 2.747; H 3.190 4.562 -1.912; H 3.472 4.369 -3.658; H 4.272 3.280 -2.500; H 5.272 -1.110 -2.304; H 5.087 -1.441 -4.042; H 4.492 -2.613 -2.843; H -2.275 -4.940 2.350; H -3.365 -4.426 3.659; H -3.760 -4.041 1.967; H -5.275 0.136 2.724; H -5.147 1.336 4.031; H -5.075 1.857 2.332; H -0.873 3.050 -3.623; H -2.465 2.427 -3.195; H -0.871 -2.656 -3.862; H 0.889 -2.759 -3.784; H 0.870 -3.234 3.392; H 2.299 -2.209 3.544; H 0.881 2.968 3.548; H -0.780 2.580 3.991; H 2.306 2.130 -3.607; H 1.235 3.412 -3.048; H 2.579 -1.269 -3.815; H 3.361 0.224 -3.300; H -2.834 -2.018 3.183; H -1.353 -2.905 3.543; H -2.769 1.815 3.390; H -2.961 0.102 3.752; H -0.415 3.417 -1.131; H -1.987 2.689 -0.786; H -1.013 -3.042 -1.389; H 0.750 -3.133 -1.297; H 1.102 -3.173 0.885; H 2.540 -2.158 1.049; H 0.252 3.218 1.172; H -1.451 2.938 1.546; H 2.891 1.653 -1.144; H 1.677 2.837 -0.682; H 2.515 -2.020 -1.382; H 3.185 -0.459 -0.909; H -2.402 -2.207 0.735; H -0.981 -3.205 1.040; H -2.915 1.382 0.957; H -3.284 -0.315 1.231"}}}, "run_times": ["r²SCAN single point on a molecule, to choose its spin, in VASP (91 atoms): 85 s on 32 vCPUs (AMD EPYC).", "rev-vdW-DF2 relaxation of a crystal and its cell in VASP (364 atoms): 7,339 s on 32 vCPUs (AMD EPYC).", "single points on a crystal, up to r²SCAN+rVV10, in VASP (364 atoms): 3,028 s on 32 vCPUs (AMD EPYC).", "single points on a crystal, up to PBE0, in VASP (364 atoms): 9,983 s on 32 vCPUs (AMD EPYC).", "rev-vdW-DF2 single point on a molecule in its crystal's shape, in VASP, 2 runs (91 atoms): 187 to 261 s each on 32 vCPUs (AMD EPYC, Intel Xeon).", "a search of a molecule's shapes, with the learned potential OrbMol-v2 (91 atoms): 612 s on 8 vCPUs (AMD EPYC).", "rev-vdW-DF2 relaxation of a molecule in VASP, 3 runs (91 atoms): 2,233 to 2,865 s each on 32 vCPUs (AMD EPYC, Intel Xeon).", "single points on a molecule, up to r²SCAN+rVV10, in VASP (91 atoms): 726 s on 32 vCPUs (AMD EPYC).", "single points on a molecule, up to PBE0, in VASP (91 atoms): 528 s on 32 vCPUs (Intel Xeon)."]}